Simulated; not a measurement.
{"material": "amorphous SiO₂/largely crystalline HfO₂ with an oxide layer of 50% Dy and 50% W", "family": "dipole layers between amorphous silica and largely crystalline hafnia", "design": {"dopant": "Dy", "codopant": "W", "share": 50}, "added_cations_1e14_per_cm2": {"Dy": 3.63, "W": 3.63}, "method": "Learned potentials made this structure. NEP89 quenched the two films, and PET-MAD relaxed them, and then, with every mass set to 25 u, melted the middle of the stack at 5000 K, held it at 3200 K for 4.5 ps, cooled it to 1400 K in 9 ps and then to 100 K, and relaxed it. r²SCAN in our DFT code at 500 eV (PAW, Γ point, dipole correction) then relaxed it for up to 12 steps, towards 0.12 eV/Å. Atoms tagged 0 stayed where the potentials put them, and those tagged 2 moved as one body. The undoped stacks' and crystalline oxides' values were calculated beforehand in our DFT code, with the same PAW files. A threshold shift is the vacuum step of a blank, which is the same stack with a layer of HfO₂, less this stack's. The learned potential is poor for open 4f shells, so it melted Y in place of Dy, and only the DFT relaxation tells the two apart. There Dy is trivalent, with its 4f electrons held in the core, so their levels are left out of the gap.", "check_against_measurements": "This method missed its check: for six elements, differences between mean shifts were 0.32 V off, where 0.25 was allowed and predicting no change gives 0.44. That supports a large change's direction, and not its size. The other quantities are unchecked. Measured with Dy alone, in other stacks: about −0.25 V from a 1 nm cap, of which an unknown share reached the interface (Van Elshocht et al., Journal of Vacuum Science and Technology B 27, 209, 2009). No measured shift was compared for W.", "limits": "There is no silicon channel, gate metal or fixed charge, and the layer was put at the interface by hand. The potentials have no explicit long-range electrostatics. PET-MAD's energies favour large dipoles more than r²SCAN's do, so it probably exaggerates differences between layers. The slab's free faces can set its gap. The melt's height is fixed by an assumed volume for each oxide, which the added thickness mostly repeats.", "note": "This is one small glass. Its step scatters from glass to glass by 0.6 to 1.2 V, depending on the layer, so only the mean of many is a prediction. A state's shares are as our DFT code divides it among the atoms, and another division would give other shares.", "caution": "Some of these results are doubtful; see the notes after them.", "zero_of_the_shifts": "The blank only adds HfO₂ to HfO₂, which should shift nothing, yet its vacuum step lies 0.26 ± 0.05 V from that of the stack with no layer, for an unknown cause. So the zero of these shifts is unsure by about that much, and those from the blank were mostly more negative than the measured ones.", "threshold_shift_of_all_cells_V": {"mean": -0.297, "standard_error": 0.073, "cells": 128, "mean_from_the_stack_with_no_layer": -0.032}, "r2SCAN": {"vacuum_step_hafnia_less_silica_eV": -2.201, "slab_gap_eV": 2.967, "highest_filled_state_shares": {"O": 0.96, "Si": 0.03, "Hf": 0.0, "Dy": 0.01, "W": 0.0}, "lowest_empty_state_shares": {"O": 0.37, "Si": 0.0, "Hf": 0.07, "Dy": 0.0, "W": 0.56}, "threshold_shift_V": 0.701, "largest_force_left_eV_per_angstrom": 0.065, "dopants": {"Dy": {"effective_coordination_number": 5.04, "oxygen_bond_angstrom": 2.245, "share_of_its_oxygens_on_Si": 0.56, "share_of_its_oxygens_on_Hf": 0.19}, "W": {"effective_coordination_number": 4.64, "oxygen_bond_angstrom": 1.84, "share_of_its_oxygens_on_Si": 0.15, "share_of_its_oxygens_on_Hf": 0.6}}, "Si_O_Si_bridges": 43, "oxygens_on_one_Si": 10, "O_O_bonds": 0}, "structure_from_the_learned_potentials": {"cell_angstrom": [10.5, 10.5, 30.0], "elements": "O Si O O O O Si O O O Si O O O Si O O Si O Si O Si O O O Si O Si Si O Si Si O O O O Si O O O O O Si O O O O O Si Si Si Si O O O O O O O O Si O O Si Si Si O O Si O Si O O Hf O Hf Hf Hf Hf O Hf O Hf Hf O O Hf O Hf O Hf O Hf O O Hf O O O Hf O Hf O O O O O O O O O O Hf O O O O O O O O O O O Hf Hf Hf O Hf O O Hf O O O O Hf O Hf O Hf O O O O O O O Dy O W O W O O O O W O O O Dy O O O Dy W O Dy O", "tags": "01010000100110100100010101110100001000111101111011010101101111101001001111221122122112121211222211111221222112212122211112221221111212111222212111111111111111111111111111", "positions_angstrom": [[2.121, 7.28, 5.29], [6.824, 8.63, 9.94], [10.264, 1.556, 8.025], [8.238, 3.365, 12.05], [2.691, 8.242, 7.779], [8.355, 8.876, 6.844], [4.831, 10.38, 6.173], [0.05, 10.174, 6.064], [9.806, 0.824, 11.32], [6.27, 8.581, 8.412], [0.687, 0.964, 6.801], [5.747, 8.492, 13.503], [3.734, 3.792, 10.254], [10.127, 7.461, 5.661], [3.625, 6.482, 12.454], [0.096, 8.623, 8.076], [5.405, 4.219, 6.44], [4.954, 4.864, 10.104], [1.073, 3.748, 7.629], [0.381, 2.865, 8.784], [3.674, 9.359, 5.595], [9.563, 4.016, 11.326], [3.021, 3.514, 5.766], [7.441, 7.234, 10.511], [0.8, 4.905, 5.306], [6.828, 2.86, 11.433], [7.202, 1.486, 10.686], [8.153, 10.224, 14.265], [0.868, 6.426, 5.873], [6.3, 4.065, 10.497], [1.425, 3.586, 6.054], [3.498, 0.993, 8.396], [4.831, 1.484, 5.699], [4.603, 10.494, 7.766], [8.031, 9.694, 10.079], [6.742, 6.724, 6.682], [9.913, 8.779, 6.614], [4.023, 2.496, 7.998], [3.516, 1.032, 10.005], [2.994, 2.194, 12.274], [9.543, 8.045, 12.099], [1.447, 7.5, 9.963], [6.857, 8.356, 6.926], [4.476, 6.006, 11.158], [4.351, 6.014, 17.175], [9.771, 3.59, 9.744], [9.34, 5.605, 11.342], [1.055, 6.288, 7.492], [4.421, 1.678, 13.11], [8.479, 6.913, 11.747], [1.317, 7.613, 8.382], [6.895, 7.583, 14.19], [0.813, 2.128, 5.651], [2.048, 6.152, 12.683], [2.126, 0.716, 7.544], [4.466, 0.125, 12.693], [1.496, 2.498, 9.945], [6.137, 9.443, 5.93], [7.815, 10.367, 12.682], [3.552, 8.144, 12.295], [4.885, 9.127, 12.322], [0.282, 3.615, 12.331], [4.437, 1.917, 14.698], [5.452, 5.758, 7.053], [8.291, 0.349, 11.182], [3.242, 7.932, 6.261], [4.287, 6.706, 6.446], [5.568, 9.07, 10.873], [4.372, 2.923, 6.455], [5.309, 5.519, 8.659], [2.953, 2.449, 10.625], [7.56, 6.616, 13.076], [9.029, 4.1, 18.934], [7.689, 5.811, 19.372], [2.491, 3.39, 22.689], [4.241, 4.804, 23.175], [4.282, 5.862, 19.298], [9.476, 3.042, 20.537], [4.241, 10.051, 23.189], [5.995, 5.916, 22.895], [5.984, 8.416, 20.61], [9.49, 3.386, 22.693], [0.741, 4.802, 23.175], [2.514, 8.382, 20.577], [5.973, 4.48, 19.063], [2.49, 0.664, 22.893], [9.542, 8.232, 20.623], [4.24, 8.678, 24.66], [0.86, 0.474, 19.114], [7.737, 3.429, 24.648], [4.176, 0.478, 19.117], [7.402, 0.943, 17.718], [9.492, 2.136, 24.277], [2.49, 8.638, 22.705], [4.237, 3.432, 24.646], [0.742, 10.05, 23.189], [4.352, 2.012, 20.414], [0.412, 4.857, 17.451], [9.483, 1.368, 19.296], [0.906, 5.774, 19.287], [4.83, 1.459, 17.42], [7.743, 4.802, 23.178], [0.74, 6.236, 24.706], [7.757, 9.82, 21.064], [4.241, 0.993, 24.705], [5.988, 3.392, 22.691], [5.988, 8.639, 22.705], [0.659, 4.487, 20.891], [6.029, 7.041, 19.077], [0.742, 0.992, 24.707], [0.744, 3.43, 24.646], [7.451, 1.883, 20.418], [2.491, 7.383, 24.284], [4.26, 4.536, 21.05], [7.746, 6.236, 24.709], [9.491, 0.659, 22.897], [5.993, 0.664, 22.895], [7.733, 7.261, 20.887], [9.563, 6.715, 19.214], [9.68, 0.216, 14.634], [0.674, 9.761, 20.849], [9.492, 5.914, 22.891], [9.489, 8.636, 22.704], [4.241, 6.237, 24.704], [5.967, 3.289, 20.632], [7.74, 10.05, 23.191], [5.991, 2.14, 24.276], [2.555, 0.008, 15.801], [2.528, 3.112, 20.476], [7.735, 4.48, 21.068], [6.045, 9.984, 19.214], [2.492, 2.14, 24.274], [4.224, 9.803, 21.013], [2.49, 5.916, 22.89], [0.824, 7.226, 20.884], [2.431, 1.742, 18.672], [6.398, 1.983, 16.227], [7.741, 0.991, 24.71], [9.492, 7.382, 24.284], [0.741, 8.677, 24.66], [5.993, 7.385, 24.286], [9.694, 4.978, 15.12], [7.736, 8.676, 24.662], [4.254, 7.262, 20.826], [2.634, 4.473, 19.067], [0.381, 0.139, 17.151], [0.839, 2.01, 20.632], [3.125, 4.48, 15.409], [1.151, 4.596, 14.168], [6.192, 6.678, 15.341], [4.763, 5.391, 15.57], [7.95, 8.682, 14.775], [7.881, 0.309, 19.302], [8.236, 3.055, 16.494], [5.775, 3.958, 15.823], [8.021, 5.812, 17.249], [7.076, 0.705, 14.972], [0.898, 9.902, 15.466], [4.407, 5.956, 13.76], [2.581, 9.723, 19.014], [9.057, 9.438, 18.971], [2.852, 2.182, 16.224], [1.288, 9.9, 13.525], [5.64, 2.557, 12.504], [1.25, 2.52, 14.784], [0.529, 1.43, 12.974], [9.19, 4.566, 16.791], [0.852, 8.208, 15.722], [1.122, 8.157, 11.947], [2.507, 6.984, 19.026]]}, "structure_after_r2SCAN": {"cell_angstrom": [10.5, 10.5, 30.0], "elements": "O Si O O O O Si O O O Si O O O Si O O Si O Si O Si O O O Si O Si Si O Si Si O O O O Si O O O O O Si O O O O O Si Si Si Si O O O O O O O O Si O O Si Si Si O O Si O Si O O Hf O Hf Hf Hf Hf O Hf O Hf Hf O O Hf O Hf O Hf O Hf O O Hf O O O Hf O Hf O O O O O O O O O O Hf O O O O O O O O O O O Hf Hf Hf O Hf O O Hf O O O O Hf O Hf O Hf O O O O O O O Dy O W O W O O O O W O O O Dy O O O Dy W O Dy O", "tags": "01010000100110100100010101110100001000111101111011010101101111101001001111221122122112121211222211111221222112212122211112221221111212111222212111111111111111111111111111", "positions_angstrom": [[2.121, 7.28, 5.29], [6.834, 8.743, 9.896], [10.264, 1.556, 8.025], [8.299, 3.39, 12.017], [2.691, 8.242, 7.779], [8.355, 8.876, 6.844], [4.831, 10.38, 6.173], [0.05, 10.174, 6.064], [9.816, 0.945, 11.112], [6.27, 8.581, 8.412], [0.687, 0.964, 6.801], [5.754, 8.601, 13.367], [3.791, 3.794, 10.232], [10.127, 7.461, 5.661], [3.578, 6.609, 12.293], [0.096, 8.623, 8.076], [5.405, 4.219, 6.44], [4.956, 4.914, 10.092], [1.073, 3.748, 7.629], [0.381, 2.865, 8.784], [3.674, 9.359, 5.595], [9.559, 4.125, 11.238], [3.021, 3.514, 5.766], [7.412, 7.374, 10.527], [0.8, 4.905, 5.306], [6.871, 2.944, 11.382], [7.222, 1.625, 10.534], [8.147, 10.32, 14.012], [0.868, 6.426, 5.873], [6.334, 4.225, 10.567], [1.425, 3.586, 6.054], [3.498, 0.993, 8.396], [4.831, 1.484, 5.699], [4.603, 10.494, 7.766], [8.043, 9.808, 9.876], [6.742, 6.724, 6.682], [9.913, 8.779, 6.614], [4.023, 2.496, 7.998], [3.497, 1.045, 10.005], [3.002, 2.292, 12.234], [9.555, 8.102, 12.07], [1.447, 7.504, 9.961], [6.857, 8.356, 6.926], [4.367, 6.12, 10.985], [4.157, 6.136, 16.834], [9.76, 3.64, 9.683], [9.254, 5.688, 11.212], [1.055, 6.288, 7.492], [4.42, 1.757, 13.003], [8.464, 6.999, 11.713], [1.317, 7.613, 8.382], [6.883, 7.709, 14.092], [0.813, 2.128, 5.651], [2.022, 6.301, 12.621], [2.126, 0.716, 7.544], [4.429, 0.207, 12.633], [1.49, 2.536, 9.96], [6.137, 9.443, 5.93], [7.833, 10.374, 12.424], [3.542, 8.264, 12.167], [4.874, 9.24, 12.21], [0.329, 3.807, 12.2], [4.427, 2.005, 14.589], [5.452, 5.758, 7.053], [8.309, 0.46, 10.968], [3.242, 7.932, 6.261], [4.287, 6.706, 6.446], [5.571, 9.254, 10.776], [4.372, 2.923, 6.455], [5.309, 5.519, 8.659], [2.964, 2.487, 10.587], [7.567, 6.69, 13.045], [9.026, 4.114, 18.494], [7.517, 5.762, 18.924], [2.3, 3.33, 22.217], [4.051, 4.744, 22.703], [4.087, 5.822, 18.874], [9.309, 2.993, 20.082], [4.05, 9.991, 22.716], [5.805, 5.856, 22.422], [5.804, 8.364, 20.149], [9.299, 3.326, 22.221], [0.55, 4.741, 22.703], [2.311, 8.317, 20.115], [5.793, 4.432, 18.61], [2.3, 0.604, 22.42], [9.354, 8.177, 20.157], [4.049, 8.617, 24.188], [0.689, 0.434, 18.711], [7.546, 3.369, 24.175], [4.008, 0.436, 18.71], [7.278, 0.81, 17.216], [9.301, 2.075, 23.805], [2.3, 8.578, 22.233], [4.047, 3.372, 24.174], [0.551, 9.99, 22.716], [4.15, 1.953, 20.028], [0.313, 4.907, 16.858], [9.3, 1.305, 18.892], [0.69, 5.704, 18.81], [4.751, 1.582, 17.19], [7.552, 4.742, 22.706], [0.55, 6.176, 24.234], [7.577, 9.758, 20.599], [4.051, 0.933, 24.233], [5.798, 3.332, 22.219], [5.798, 8.579, 22.233], [0.505, 4.438, 20.438], [5.859, 6.985, 18.655], [0.551, 0.932, 24.234], [0.553, 3.37, 24.173], [7.219, 1.828, 19.887], [2.301, 7.323, 23.812], [4.056, 4.483, 20.583], [7.556, 6.176, 24.236], [9.3, 0.599, 22.425], [5.802, 0.604, 22.422], [7.562, 7.193, 20.441], [9.382, 6.699, 18.731], [9.679, 0.324, 14.32], [0.481, 9.699, 20.413], [9.302, 5.854, 22.418], [9.299, 8.575, 22.231], [4.05, 6.177, 24.232], [5.772, 3.221, 20.158], [7.549, 9.989, 22.718], [5.801, 2.08, 23.803], [2.52, 0.176, 15.615], [2.346, 3.073, 20.021], [7.56, 4.405, 20.586], [5.865, 9.928, 18.76], [2.301, 2.08, 23.802], [4.049, 9.747, 20.56], [2.299, 5.856, 22.418], [0.622, 7.16, 20.428], [2.257, 1.704, 18.276], [6.245, 2.037, 15.863], [7.551, 0.93, 24.238], [9.302, 7.322, 23.812], [0.551, 8.617, 24.188], [5.802, 7.325, 23.814], [9.429, 4.977, 14.645], [7.546, 8.616, 24.189], [4.061, 7.22, 20.379], [2.454, 4.391, 18.553], [0.212, 0.09, 16.79], [0.66, 1.967, 20.213], [3.124, 4.534, 15.089], [1.082, 4.766, 14.071], [6.115, 6.841, 15.226], [4.74, 5.493, 15.296], [7.946, 8.819, 14.639], [7.704, 0.237, 18.818], [8.146, 2.992, 16.134], [5.775, 4.079, 15.561], [7.855, 5.746, 16.827], [7.023, 0.825, 14.595], [0.93, 10.003, 15.141], [4.463, 6.051, 13.514], [2.398, 9.68, 18.588], [8.881, 9.371, 18.497], [2.763, 2.396, 16.048], [1.353, 10.146, 13.252], [5.683, 2.588, 12.435], [1.13, 2.669, 14.655], [0.472, 1.623, 12.779], [9.042, 4.54, 16.322], [0.975, 8.284, 15.245], [1.113, 8.29, 11.885], [2.291, 6.913, 18.595]]}, "notes_on_the_results": {"known_limit": "Where our DFT code holds a lanthanide's 4f shell in the core, it uses pslibrary's PAW files with an added f projector. That projector was set by agreement with VASP, so a repeat in VASP isn't wholly independent. "}, "run_times": ["melt and quench of 2 cells with the learned potential PET-MAD, 64 runs (170 atoms): 2,054 to 5,430 s each on 4 vCPUs (AMD EPYC, Intel Xeon).", "r²SCAN relaxation in our DFT code, 128 runs (170 atoms): 115 to 960 s each on 16 vCPUs (AMD EPYC, Intel Xeon).", "HSE06 single point in our DFT code, 4 runs (170 atoms): 704 to 1,156 s each on 16 vCPUs (AMD EPYC, Intel Xeon)."]}